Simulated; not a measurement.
{"formula": "Zr3Zn4Se", "space_group": "I4/mcm", "property": "plasma frequency and Fermi velocity", "method": {"name": "r²SCAN", "program": "The DFT code and BoltzTraP2 26.3.1", "known_error": "In our tests on 28 metals, its plasma frequencies missed the measured ones by 13% in the median and were mostly too high, most of all in the magnets Fe and FeSn, at 1.7 and 2.6 times the measured."}, "notes": ["BoltzTraP2 interpolated the bands from 480 irreducible k-points. The sums over the Fermi surface are at 300 K, without spin–orbit coupling. The plasma frequency is Drude's, unscreened. All electrons are taken to have one mean free path λ, which isn't calculated. Correlations that make electrons heavier are left out."], "structure": {"cell": {"a": 7.385, "c": 10.302}, "sites": [["Zr", "4a", 0, 0, 0.25], ["Zr", "8h", 0.1579, 0.6579, 0], ["Zn", "16l", 0.1445, 0.6445, 0.3092], ["Se", "4c", 0, 0, 0]], "relaxed_in": "r²SCAN", "starting_structure": "a calculated one from the Open Quantum Materials Database"}, "values": {"plasma_frequency_eV": 3.19, "rms_fermi_velocity_1e5_m_per_s": 3.23, "resistivity_times_mean_free_path_1e-16_ohm_m2": 17.6, "lowest_plasma_frequency_eV": 2.88, "highest_plasma_frequency_eV": 3.73, "resistivity_times_mean_free_path_along_best_axis_1e-16_ohm_m2": 13.3, "resistivity_times_mean_free_path_along_worst_axis_1e-16_ohm_m2": 20.9}, "ground_state": {"method": "r²SCAN", "program": "dft", "energy_above_hull_meV_per_atom": 69, "magnetic_order": "none"}, "notes_on_the_results": {"notes": ["The plasma frequency is 2.88 eV in the ab plane and 3.73 along c, with a root mean square of 3.19. On their own k-mesh, these sums have 0.66 states per eV and atom at the Fermi level.", "The resistivity times λ is 20.9 × 10⁻¹⁶ Ω m² in the ab plane and 13.3 along c, with a harmonic mean of 17.6."]}, "run_times": {"this_property": ["r²SCAN single point with band energies, 7 runs (16 atoms, 192 k-points): from 8 s (bands at 40 k-points) to 56 s (bands at 480 k-points) on 16 vCPUs, summing to 3.6 min.", "BoltzTraP2, band interpolation and Boltzmann transport, 4 runs (16 atoms, 5 bands): from 3 s (40 irreducible k-points) to 6 s (480 irreducible k-points) on 4 vCPUs (AMD EPYC), summing to 16 s.", "Together these used 58 vCPU-minutes."]}}